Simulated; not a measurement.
{"subject": "Diffusion of Ag along the coincidence interface of Mo(110) with β-Si3N4(0001)", "series": ["Solutes and the host's own atoms diffusing along the coincidence interface of Mo(110) with β-Si3N4(0001), in which the moving element changes", "Diffusion of Ag along interfaces of Mo (bcc), in which the liner or cap changes"], "method": "Plane-wave PAW r²SCAN, at a cutoff of 510 eV, with no spin–orbit coupling, zero-point energy, tunnelling or entropy. The periodic cell has 202 sites and one defect, 7.7 Å from its images. Its size is fixed, as are the atoms at its second interface, 13.0 Å away through the Mo and 12.1 Å on the other side. The perfect crystal's cell has 128 sites, and meshes that are about as dense. A learned potential proposed the defect's forms and the hops between them, some of several atoms at once, from 4.5 Å into the Mo, where heights are negative, to 1.0 Å beyond the interface. The guest wasn't tried on the sites of the Si3N4 or inside that, where it may lie lower. An optimiser of ours then relaxed on r²SCAN's forces the forms that might be lowest, and the forms and saddles of the lowest routes, aiming at 0.03 eV/Å, on 3 k-points and with a Gaussian smearing of 0.25 eV. Those runs had no spin. It passed by those of the host's hops that the potential, corrected by the case's DFT results, put about 0.3 eV or more under their route's top. For some lesser hop it found only a path that stays under the route's top, and no saddle. Hops in which atoms pass from site to site in a ring round the cell were left out. Each relaxed hop was traced from end to end, in steps that move no atom by more than about 1 Å, so a short one may have no points but its ends and its top. No frequencies were calculated. Each energy is a single point on 24 k-points, with a search for lower electronic states, extrapolated from a smearing of 0.15 eV. There the program solves a few k-points and interpolates to the rest, and the search's trials take a coarser mesh. The other methods are such single points on r²SCAN's deciding structures, on 24 k-points, scaled to their own volume of Mo: PBEsol (480 eV, lengths × 0.9932) and RPBE (480 eV, lengths × 1.008). Lengths, charges and moments are r²SCAN's. A route is a chain of hops that carries Ag on without end, at least partly along the named direction, and its migration barrier is its highest point over that defect's lowest form. A guest and its vacancy or extra atom travel together, within about half the cell's width, so routes on which they part are left out. Each activation energy counts from the lowest state in its own cell, so where the interface binds the mover it can have a higher one than the crystal and still carry more. An activation energy adds the cost of forming that defect from the lowest state of Ag in the same cell, with the host's atoms taken from or given to the perfect crystal.", "known_errors": "In random cases without a gap, a second search, twice as hard and on another potential, changed the easiest direction's value by 0.03 eV on average (2% of the mean value), and by over 0.1 eV in 4 of 32, and the other direction's by 0.02 eV on average (1% of the mean value), and by over 0.1 eV in 3 of 32. In tests, mostly of metals' grain boundaries, a new search in a cell of about twice the area changed the easiest direction's value by 0.15 eV on average (8% of the mean value), and by over 0.1 eV in 7 of 12, and the other direction's by 0.13 eV on average (6% of the mean value), and by over 0.1 eV in 3 of 11. One ordered boundary or interface at 0 K isn't a real one, which is more disordered and has many routes.", "lab_check": "This sort missed its lab check, of activation energies along wires' interfaces. Differences between liners or caps were off by 0.39 eV, or 128% of their measured size. Real liners and caps are often amorphous, and ours are crystals.", "clean_interface": {"method": "r²SCAN", "surface_cells_of_wire_and_partner": [15, 2], "angle_between_their_shortest_lattice_vectors_deg": 19.5, "wire_strain_percent": 0, "partner_principal_strains_percent": [3.6, 1.5], "wire_thickness_A": 13.0, "partner_thickness_A": 12.1, "wire_atoms_in_a_full_layer": 15, "wire_atoms_added_at_the_interface": 0, "wires_outer_layers": [{"atoms": 15, "spacing_from_the_partners_first_layer_A": 1.93}], "pairs_across_the_interface": {"Mo-N": {"shortest_A": 2.11, "within_2.7_A": {"pairs_per_nm2": 15.2, "mean_A": 2.3}}, "Mo-Si": {"shortest_A": 2.39, "within_3.18_A": {"pairs_per_nm2": 18.0, "mean_A": 2.68}}}, "work_of_parting_one_layer_within_the_wire_J_m2": 5.85, "found_by": "learned potentials' searches over translations and the number of the wire's atoms, with the lowest forms relaxed in r²SCAN. The orientation and termination were chosen, and the interface was kept sharp."}, "doubts": ["Some of these results are doubtful; see the notes after them."], "in_the_perfect_crystal": [{"defect": "Ag on a site", "searched": {"PET-MAD": {"starts": 5, "forms": 1}, "r²SCAN": {"forms": 1}}, "forms": [{"form": "A", "Ag": {"neighbours_A": {"Mo": [2.79, 2.79, 2.79, 2.79, 2.79, 2.79, 2.79, 2.79, 3.11, 3.11, 3.11, 3.11, 3.11, 3.12]}, "next_atom_beyond_those_A": 4.46, "Voronoi_volume_A3": 16.3, "from_the_nearest_Mo_site_A": 0.0, "Bader_charge_e": -0.61}, "over_the_lowest_form_eV": {"r²SCAN": 0.0}}], "lowest_form_over_the_lowest_state_of_Ag_here_eV": {"r²SCAN": 0.0, "PBEsol": 0.0, "RPBE": 0.0}}, {"defect": "Ag in place of Mo, with one Mo vacancy", "searched": {"PET-MAD": {"starts": 25, "forms": 6, "paths": 12}, "r²SCAN": {"forms": 2, "paths": 2}}, "forms": [{"form": "A", "Ag": {"neighbours_A": {"Mo": [2.73, 2.74, 2.74, 2.84, 2.84, 2.84, 2.98, 2.98, 2.98, 2.99, 3.27, 3.27, 3.27]}, "next_atom_beyond_those_A": 4.24, "Voronoi_volume_A3": 18.1, "from_the_nearest_Mo_site_A": 0.25, "Bader_charge_e": -0.57}, "emptiest_Mo_site_before_it_was_emptied": {"neighbours_A": {"Mo": [2.73, 2.73, 2.73, 2.73, 2.73, 2.73, 2.73, 2.73, 3.15, 3.15, 3.15, 3.15, 3.15, 3.15]}, "next_atom_beyond_those_A": 4.46, "Voronoi_volume_A3": 15.6}, "nearest_atom_to_that_site_now_A": 2.48, "Ag_to_that_A": 2.48, "over_the_lowest_form_eV": {"r²SCAN": 0.0}}, {"form": "B", "Ag": {"neighbours_A": {"Mo": [2.79, 2.79, 2.79, 2.79, 2.79, 2.79, 2.8, 2.8, 3.1, 3.1, 3.1, 3.11, 3.13, 3.13]}, "next_atom_beyond_those_A": 4.44, "Voronoi_volume_A3": 16.3, "from_the_nearest_Mo_site_A": 0.02, "Bader_charge_e": -0.6}, "emptiest_Mo_site_before_it_was_emptied": {"neighbours_A": {"Mo": [2.73, 2.73, 2.73, 2.73, 2.73, 2.73, 2.73, 2.73, 3.15, 3.15, 3.15, 3.15, 3.15, 3.15]}, "next_atom_beyond_those_A": 4.46, "Voronoi_volume_A3": 15.6}, "nearest_atom_to_that_site_now_A": 2.68, "Ag_to_that_A": 4.44, "over_the_lowest_form_eV": {"r²SCAN": 0.53}}], "lowest_form_over_the_lowest_state_of_Ag_here_eV": {"r²SCAN": 2.56, "PBEsol": 2.5, "RPBE": 2.28}, "main_hops": [{"hop": 1, "between_forms": ["A", "A"], "atoms_that_move_A": [["Ag", 2.23]], "Ag_at_the_top": {"neighbours_A": {"Mo": [2.7, 2.7, 2.7, 2.7, 2.7, 2.7]}, "next_atom_beyond_those_A": 3.37, "Voronoi_volume_A3": 19.8, "Bader_charge_e": -0.46}, "top_over_its_two_ends_eV": {"r²SCAN": [0.61, 0.61]}, "top_over_the_lowest_form_eV": {"r²SCAN": 0.61}}, {"hop": 2, "between_forms": ["A", "B"], "atoms_that_move_A": [["Mo", 2.67]], "Mo_at_the_top": {"neighbours_A": {"Mo": [2.64, 2.64, 2.65, 2.71, 2.71, 2.76, 3.19, 3.2], "Ag": [2.98]}, "next_atom_beyond_those_A": 3.61, "Voronoi_volume_A3": 18.9, "Bader_charge_e": 0.14}, "top_over_its_two_ends_eV": {"r²SCAN": [1.39, 0.87]}, "top_over_the_lowest_form_eV": {"r²SCAN": 1.39}}], "lowest_route_in_any_direction": {"hops_in_a_repeat": 7, "repeat_A": 2.74, "highest_hop": 2, "migration_barrier_eV": {"r²SCAN": 1.39, "PBEsol": 1.3, "RPBE": 1.25}}}, {"defect": "Ag as an interstitial, or on a site beside an interstitial Mo atom", "not_calculated": "The learned potential put this defect's forms, and any routes that it found, over 1 eV above another's."}], "at_the_interface": [{"defect": "Ag on a site", "searched": {"PET-MAD": {"starts": 46, "forms": 30}, "r²SCAN": {"forms": 2}}, "forms": [{"form": "A", "Ag": {"height_A": -0.77, "neighbours_A": {"N": [2.74, 3.28, 3.31], "Mo": [2.76, 2.78, 2.85, 2.89, 2.91, 2.93, 3.11, 3.24, 3.25, 3.32], "Si": [3.01]}, "next_atom_beyond_those_A": 3.52, "Voronoi_volume_A3": 18.3, "from_the_nearest_Mo_site_A": 0.17, "Bader_charge_e": -0.25}, "over_the_lowest_form_eV": {"r²SCAN": 0.0}}, {"form": "B", "Ag": {"height_A": -1.03, "neighbours_A": {"Si": [2.38], "Mo": [2.72, 2.73, 2.74, 2.82, 2.84, 2.85, 3.03, 3.05, 3.12, 3.13], "N": [3.07]}, "next_atom_beyond_those_A": 3.2, "Voronoi_volume_A3": 16.3, "from_the_nearest_Mo_site_A": 0.15, "Bader_charge_e": -0.76}, "over_the_lowest_form_eV": {"r²SCAN": 0.02}}], "lowest_form_over_the_lowest_state_of_Ag_here_eV": {"r²SCAN": 0.0, "PBEsol": 0.0, "RPBE": 0.0}}, {"defect": "Ag in place of Mo, with one Mo vacancy", "searched": {"PET-MAD": {"starts": 330, "forms": 328, "paths": 387}, "r²SCAN": {"forms": 43, "paths": 26, "further_tops_looked_at": 8}}, "forms": [{"form": "A", "Ag": {"height_A": -0.72, "neighbours_A": {"N": [2.5, 2.75, 3.07], "Mo": [2.76, 2.78, 2.84, 2.95, 3.0, 3.1, 3.1, 3.25], "Si": [3.12, 3.22]}, "next_atom_beyond_those_A": 3.49, "Voronoi_volume_A3": 18.4, "from_the_nearest_Mo_site_A": 0.47, "Bader_charge_e": -0.1}, "emptiest_Mo_site_before_it_was_emptied": {"height_A": -0.87, "neighbours_A": {"N": [2.23, 2.56], "Si": [2.61, 2.66], "Mo": [2.72, 2.78, 2.8, 2.81, 2.84, 2.94]}, "next_atom_beyond_those_A": 3.13, "Voronoi_volume_A3": 14.8}, "nearest_atom_to_that_site_now_A": 2.09, "Ag_to_that_A": 2.38, "over_the_lowest_form_eV": {"r²SCAN": 0.0}}, {"form": "B", "Ag": {"height_A": -0.9, "neighbours_A": {"N": [2.57, 3.2], "Si": [2.68, 3.27], "Mo": [2.78, 2.78, 2.79, 2.8, 2.85, 2.88, 3.08, 3.13, 3.21]}, "next_atom_beyond_those_A": 3.43, "Voronoi_volume_A3": 17.1, "from_the_nearest_Mo_site_A": 0.21, "Bader_charge_e": -0.38}, "emptiest_Mo_site_before_it_was_emptied": {"height_A": -1.04, "neighbours_A": {"N": [2.32], "Si": [2.51], "Mo": [2.59, 2.65, 2.66, 2.69, 2.7, 2.8]}, "next_atom_beyond_those_A": 3.11, "Voronoi_volume_A3": 15.3}, "nearest_atom_to_that_site_now_A": 1.91, "Ag_to_that_A": 2.84, "host_atoms_well_off_their_sites": 1, "over_the_lowest_form_eV": {"r²SCAN": 0.96}}, {"form": "C", "Ag": {"height_A": -0.84, "neighbours_A": {"N": [2.65, 3.26], "Si": [2.73], "Mo": [2.76, 2.81, 2.81, 2.82, 2.88, 2.88, 3.07, 3.11, 3.31]}, "next_atom_beyond_those_A": 3.37, "Voronoi_volume_A3": 17.4, "from_the_nearest_Mo_site_A": 0.29, "Bader_charge_e": -0.38}, "emptiest_Mo_site_before_it_was_emptied": {"height_A": -1.17, "neighbours_A": {"Si": [2.48], "Mo": [2.54, 2.62, 2.65, 2.7, 2.71, 2.79, 3.01, 3.04, 3.06], "N": [3.11]}, "next_atom_beyond_those_A": 3.2, "Voronoi_volume_A3": 15.3}, "nearest_atom_to_that_site_now_A": 2.34, "Ag_to_that_A": 3.27, "over_the_lowest_form_eV": {"r²SCAN": 1.08}}, {"form": "D", "Ag": {"height_A": -1.07, "neighbours_A": {"Si": [2.4], "Mo": [2.69, 2.71, 2.75, 2.81, 2.81, 2.88, 2.98, 3.06, 3.13], "N": [3.1, 3.17]}, "next_atom_beyond_those_A": 3.34, "Voronoi_volume_A3": 16.8, "from_the_nearest_Mo_site_A": 0.13, "Bader_charge_e": -0.76}, "emptiest_Mo_site_before_it_was_emptied": {"height_A": -0.91, "neighbours_A": {"N": [2.32], "Mo": [2.66, 2.7, 2.71, 2.71, 2.72, 2.83, 3.06], "Si": [2.79]}, "next_atom_beyond_those_A": 3.14, "Voronoi_volume_A3": 15.6}, "nearest_atom_to_that_site_now_A": 2.54, "Ag_to_that_A": 3.14, "over_the_lowest_form_eV": {"r²SCAN": 1.1}}, {"form": "E", "Ag": {"height_A": -0.83, "neighbours_A": {"N": [2.51, 3.25], "Si": [2.74], "Mo": [2.77, 2.78, 2.78, 2.82, 2.85, 2.88, 3.07, 3.07, 3.24]}, "next_atom_beyond_those_A": 3.34, "Voronoi_volume_A3": 16.8, "from_the_nearest_Mo_site_A": 0.17, "Bader_charge_e": -0.4}, "emptiest_Mo_site_before_it_was_emptied": {"height_A": -3.21, "neighbours_A": {"Mo": [2.58, 2.7, 2.71, 2.71, 2.72, 2.72, 2.74, 2.75, 3.12, 3.14, 3.14, 3.18, 3.19, 3.19]}, "next_atom_beyond_those_A": 4.28, "Voronoi_volume_A3": 15.4}, "nearest_atom_to_that_site_now_A": 2.31, "Ag_to_that_A": 3.35, "over_the_lowest_form_eV": {"r²SCAN": 2.8}}], "lowest_form_over_the_lowest_state_of_Ag_here_eV": {"r²SCAN": 0.8, "PBEsol": 0.96, "RPBE": 0.7}, "main_hops": [{"hop": 1, "between_forms": ["C", "D"], "atoms_that_move_A": [["Ag", 3.35]], "Ag_at_the_top": {"height_A": -0.51, "neighbours_A": {"N": [2.25, 2.94], "Mo": [2.53, 2.63, 2.72], "Si": [2.96]}, "next_atom_beyond_those_A": 3.19, "Voronoi_volume_A3": 20.6, "Bader_charge_e": -0.05}, "top_over_its_two_ends_eV": {"r²SCAN": [1.86, 1.83]}, "top_over_the_lowest_form_eV": {"r²SCAN": 2.93}}, {"hop": 2, "between_forms": ["E", "B"], "atoms_that_move_A": [["Mo", 2.68], ["Mo", 0.84]], "Mo_at_the_top": {"height_A": -1.5, "neighbours_A": {"Si": [2.53], "Mo": [2.61, 2.62, 2.65, 2.68, 2.76, 2.81, 2.97], "N": [2.78], "Ag": [2.91]}, "next_atom_beyond_those_A": 3.35, "Voronoi_volume_A3": 16.6, "Bader_charge_e": 0.08}, "top_over_its_two_ends_eV": {"r²SCAN": [0.47, 2.31]}, "top_over_the_lowest_form_eV": {"r²SCAN": 3.27}}], "lowest_route_along_[-111]": {"hops_in_a_repeat": 29, "repeat_A": {"[-111]": 13.64, "[1-12]": 7.72}, "highest_hop": 2, "migration_barrier_eV": {"r²SCAN": 3.27, "PBEsol": 2.88, "RPBE": 3.03}}, "lowest_route_along_[1-12]": {"hops_in_a_repeat": 29, "repeat_A": {"[-111]": 13.64, "[1-12]": 7.72}, "highest_hop": 2, "migration_barrier_eV": {"r²SCAN": 3.27, "PBEsol": 2.88, "RPBE": 3.03}}}, {"defect": "Ag as an interstitial, or on a site beside an interstitial Mo atom", "searched": {"PET-MAD": {"starts": 307, "forms": 81, "paths": 547}, "r²SCAN": {"forms": 16, "paths": 14, "further_tops_looked_at": 12}}, "forms": [{"form": "A", "Ag": {"height_A": 1.31, "neighbours_A": {"N": [2.43, 2.53, 2.68, 2.69, 2.98, 3.07], "Si": [2.54, 2.7, 2.8], "Mo": [2.71, 2.96, 3.06]}, "next_atom_beyond_those_A": 3.11, "Voronoi_volume_A3": 16.2, "from_the_nearest_Mo_site_A": 2.63, "Bader_charge_e": 0.15}, "over_the_lowest_form_eV": {"r²SCAN": 0.0}}, {"form": "B", "Ag": {"height_A": 1.28, "neighbours_A": {"N": [2.62, 2.66, 2.66, 2.67, 2.7, 2.72], "Si": [2.8, 2.83, 2.83, 2.93, 2.99, 3.01], "Mo": [2.82, 2.83, 2.91]}, "next_atom_beyond_those_A": 3.51, "Voronoi_volume_A3": 16.2, "from_the_nearest_Mo_site_A": 2.75, "Bader_charge_e": 0.23}, "over_the_lowest_form_eV": {"r²SCAN": 0.12}}, {"form": "C", "Ag": {"height_A": -0.99, "neighbours_A": {"N": [2.6], "Mo": [2.68, 2.69, 2.76, 2.79, 2.82, 2.86, 2.96, 3.04, 3.1, 3.12], "Si": [2.73]}, "next_atom_beyond_those_A": 3.39, "Voronoi_volume_A3": 16.5, "from_the_nearest_Mo_site_A": 0.29, "Bader_charge_e": -0.42, "moment_muB": 0.0}, "Mo_atom_farthest_off_a_site": {"height_A": 0.82, "neighbours_A": {"N": [2.04, 2.21, 2.29], "Mo": [2.41, 2.65], "Si": [2.52]}, "next_atom_beyond_those_A": 2.71, "Voronoi_volume_A3": 13.7, "from_the_nearest_Mo_site_A": 2.25}, "Ag_to_that_A": 2.76, "host_atoms_well_off_their_sites": 2, "over_the_lowest_form_eV": {"r²SCAN": 1.8}}, {"form": "D", "Ag": {"height_A": 0.45, "neighbours_A": {"N": [2.11, 2.58, 2.63, 2.81], "Mo": [2.42, 2.61, 2.61], "Si": [2.67, 2.73, 2.8]}, "next_atom_beyond_those_A": 2.94, "Voronoi_volume_A3": 14.0, "from_the_nearest_Mo_site_A": 1.92, "Bader_charge_e": -0.1}, "over_the_lowest_form_eV": {"r²SCAN": 2.46}}, {"form": "E", "Ag": {"height_A": -1.15, "neighbours_A": {"Mo": [2.45, 2.56, 2.57, 2.69, 2.74, 2.76, 2.8, 2.93], "Si": [2.49]}, "next_atom_beyond_those_A": 3.27, "Voronoi_volume_A3": 15.1, "from_the_nearest_Mo_site_A": 0.76, "Bader_charge_e": -0.8}, "Mo_atom_farthest_off_a_site": {"height_A": 0.09, "neighbours_A": {"N": [2.14, 2.28], "Mo": [2.25, 2.62], "Ag": [2.45], "Si": [2.63]}, "next_atom_beyond_those_A": 2.92, "Voronoi_volume_A3": 13.5, "from_the_nearest_Mo_site_A": 1.79}, "Ag_to_that_A": 2.45, "host_atoms_well_off_their_sites": 1, "over_the_lowest_form_eV": {"r²SCAN": 2.71}}, {"form": "F", "Ag": {"height_A": -1.07, "neighbours_A": {"Mo": [2.38, 2.54, 2.55, 2.65, 2.72, 2.91], "Si": [2.39]}, "next_atom_beyond_those_A": 3.0, "Voronoi_volume_A3": 15.5, "from_the_nearest_Mo_site_A": 0.9, "Bader_charge_e": -0.94}, "Mo_atom_farthest_off_a_site": {"height_A": -0.49, "neighbours_A": {"N": [1.9]}, "next_atom_beyond_those_A": 2.36, "Voronoi_volume_A3": 15.1, "from_the_nearest_Mo_site_A": 1.49}, "Ag_to_that_A": 2.38, "host_atoms_well_off_their_sites": 1, "over_the_lowest_form_eV": {"r²SCAN": 4.09}}], "lowest_form_over_the_lowest_state_of_Ag_here_eV": {"r²SCAN": 0.57, "PBEsol": 0.52, "RPBE": 0.71}, "main_hops": [{"hop": 1, "between_forms": ["D", "B"], "atoms_that_move_A": [["Ag", 4.69]], "Ag_at_the_top": {"height_A": 0.27, "neighbours_A": {"N": [2.03, 2.6, 2.86], "Si": [2.4, 2.42], "Mo": [2.4, 2.52, 2.69, 2.75]}, "next_atom_beyond_those_A": 3.16, "Voronoi_volume_A3": 13.9, "Bader_charge_e": -0.26}, "top_over_its_two_ends_eV": {"r²SCAN": [1.76, 4.11]}, "top_over_the_lowest_form_eV": {"r²SCAN": 4.23}}, {"hop": 2, "between_forms": ["C", "D"], "atoms_that_move_A": [["Mo", 2.57], ["Ag", 2.26], ["Si", 0.83]], "Ag_at_the_top": {"height_A": 0.21, "neighbours_A": {"N": [2.29, 2.34, 2.79], "Mo": [2.51, 2.56, 2.57, 2.77], "Si": [2.65, 2.8]}, "next_atom_beyond_those_A": 3.11, "Voronoi_volume_A3": 14.8, "Bader_charge_e": -0.18}, "top_over_its_two_ends_eV": {"r²SCAN": [2.57, 1.91]}, "top_over_the_lowest_form_eV": {"r²SCAN": 4.37}}, {"hop": 3, "between_forms": ["E", "F"], "atoms_that_move_A": [["Mo", 1.53], ["Mo", 0.95]], "Mo_at_the_top": {"height_A": -0.29, "neighbours_A": {"N": [1.92], "Mo": [2.2, 2.6], "Ag": [2.4]}, "next_atom_beyond_those_A": 2.93, "Voronoi_volume_A3": 15.0, "Bader_charge_e": 0.62}, "top_over_its_two_ends_eV": {"r²SCAN": [1.71, 0.33]}, "top_over_the_lowest_form_eV": {"r²SCAN": 4.41}}], "lowest_route_along_[-111]": {"hops_in_a_repeat": 8, "repeat_A": {"[-111]": 13.64, "[1-12]": 0.0}, "highest_hop": 1, "migration_barrier_eV": {"r²SCAN": 4.23, "PBEsol": 4.36, "RPBE": 3.97}}, "lowest_route_along_[1-12]": {"hops_in_a_repeat": 9, "repeat_A": {"[-111]": 0.0, "[1-12]": 7.72}, "highest_hop": 3, "migration_barrier_eV": {"r²SCAN": 4.41, "PBEsol": 4.73, "RPBE": 4.16}}}], "result": {"in the perfect crystal": {"carried_in_r²SCAN_by": "Ag in place of Mo, with one Mo vacancy", "activation_energy_eV": {"r²SCAN": 3.96, "PBEsol": 3.8, "RPBE": 3.53}}, "along [-111]": {"carried_in_r²SCAN_by": "Ag in place of Mo, with one Mo vacancy", "activation_energy_eV": {"r²SCAN": 4.08, "PBEsol": 3.85, "RPBE": 3.74}}, "along [1-12]": {"carried_in_r²SCAN_by": "Ag in place of Mo, with one Mo vacancy", "activation_energy_eV": {"r²SCAN": 4.08, "PBEsol": 3.85, "RPBE": 3.74}}, "segregation_energy_eV_negative_if_bound": {"r²SCAN": -1.34, "PBEsol": -1.17, "RPBE": -1.29}, "easiest_top_over_the_lowest_state_in_the_perfect_crystal_eV": {"r²SCAN": 2.74, "PBEsol": 2.68, "RPBE": 2.44}, "easiest_direction_less_the_perfect_crystal_eV": {"r²SCAN": 0.12, "PBEsol": 0.05, "RPBE": 0.2}, "agreement": "In r²SCAN and RPBE the activation energy is higher along the interface. In PBEsol the difference is within 0.05 eV of zero. They span 0.15 eV, or 75% of the largest.", "with_the_segregation_energy_counted": {"about": "That difference plus the segregation energy is the change in the activation energy of the flux of Ag, while it's dilute and in equilibrium with the perfect crystal. A strongly bound one soon fills its sites, and then gains less.", "easiest_direction_less_the_perfect_crystal_eV": {"r²SCAN": -1.21, "PBEsol": -1.12, "RPBE": -1.09}, "agreement": "The methods agree on the sign. In r²SCAN, PBEsol and RPBE that flux has a lower activation energy along the interface. They span 0.12 eV, or 10% of the largest."}, "log10_rates": {"about": "The common logarithm of (kT/h) exp(−E/kT), per second, with that activation energy as E. The prefactor is assumed, and entropies and correlation are left out, so it may be off by a few powers of ten.", "at_100_C": {"easiest direction": {"r²SCAN": -42.2, "PBEsol": -39.1, "RPBE": -37.6, "spread": 4.6}, "perfect crystal": {"r²SCAN": -40.6, "PBEsol": -38.4, "RPBE": -34.8, "spread": 5.8}}, "at_400_C": {"easiest direction": {"r²SCAN": -17.4, "PBEsol": -15.7, "RPBE": -14.9, "spread": 2.5}, "perfect crystal": {"r²SCAN": -16.5, "PBEsol": -15.3, "RPBE": -13.3, "spread": 3.2}}}}, "structures": {"of": "Ag in place of Mo, with one Mo vacancy, at the interface, relaxed in r²SCAN", "cell_A": [[0.0, 7.7175, 0.0], [-13.6428, 0.0, 0.0], [-1.589, -1.1952, 25.0863]], "interface_at_z_A": 12.54, "symbols": "Si Si Si N N N N Si Si Si N N N N Si Si Si N N N N Si Si Si N N N N Mo Mo Mo Mo Mo Mo Mo Mo Mo Mo Mo Mo Mo Mo Mo Si Si Si N N N N Si Si Si N N N N Si Si Si N N N N Si Si Si N N N N Si Si Si N N N N Si Si Si N N N N Si Si Si N N N N Si Si Si N N N N Si Si Si N N N N Si Si Si N N N N Si Si Si N N N N Si Si Si N N N N Mo Mo Mo Mo Mo Mo Mo Mo Mo Mo Mo Mo Mo Mo Mo Mo Mo Mo Mo Mo Mo Mo Mo Mo Mo Mo Mo Mo Mo Mo Mo Mo Mo Mo Mo Mo Mo Mo Mo Mo Mo Mo Mo Mo Mo Mo Mo Mo Mo Mo Mo Mo Mo Mo Mo Mo Mo Mo Mo Mo Mo Mo Mo Mo Mo Mo Mo Mo Mo Mo Mo Mo Mo Ag", "lowest_form_A": [[9.63, -4.1, 22.18], [-1.19, -5.26, 22.12], [12.06, -2.25, 22.22], [11.38, -3.87, 22.22], [2.11, -6.22, 22.03], [4.59, -2.75, 22.1], [0.18, -2.31, 22.12], [2.8, -7.81, 22.19], [5.65, -1.38, 22.23], [5.24, -6.07, 22.21], [4.56, -7.69, 22.33], [8.88, -2.52, 22.06], [11.42, -6.69, 22.07], [7.01, -6.26, 22.09], [4.11, -3.5, 23.59], [1.15, -2.23, 23.54], [1.59, -5.35, 23.43], [2.31, -3.69, 23.6], [11.53, -1.48, 23.74], [9.19, -5.05, 23.57], [-0.11, -5.2, 23.43], [10.86, -7.47, 23.51], [8.02, -6.38, 23.5], [8.47, -1.66, 23.51], [9.13, -7.75, 23.43], [4.64, -5.18, 23.58], [2.15, -8.51, 23.64], [6.74, -1.38, 23.62], [0.75, -1.39, 0.42], [13.55, -6.65, 0.54], [12.49, -4.07, 0.39], [3.42, -1.67, 0.67], [2.6, -6.6, 0.42], [1.51, -4.14, 0.4], [6.21, -1.46, 0.73], [5.22, -6.84, 0.3], [4.5, -4.03, 0.4], [8.9, -1.39, 0.49], [7.96, -6.63, 0.38], [7.21, -4.07, 0.36], [11.67, -1.36, 0.4], [10.69, -6.55, 0.6], [9.84, -3.82, 0.47], [9.65, -4.05, 13.42], [-0.62, -4.41, 13.57], [12.02, -2.02, 13.48], [11.39, -3.73, 13.4], [2.08, -6.29, 13.34], [4.52, -2.72, 13.52], [0.01, -2.72, 13.76], [2.76, -7.99, 13.57], [5.63, -1.36, 13.58], [5.15, -6.09, 13.56], [4.49, -7.72, 13.66], [8.84, -2.49, 13.47], [11.45, -6.92, 13.21], [6.92, -6.33, 13.39], [4.04, -3.62, 14.9], [1.2, -2.48, 14.99], [1.61, -5.47, 14.86], [2.29, -3.84, 14.84], [11.54, -1.34, 14.98], [9.12, -4.9, 14.89], [-0.12, -5.25, 14.99], [10.85, -7.46, 14.78], [8.01, -6.27, 14.8], [8.38, -1.58, 14.87], [9.07, -7.68, 14.74], [4.76, -5.22, 15.0], [2.21, -1.04, 15.01], [6.63, -1.41, 14.99], [9.62, -4.03, 16.33], [12.43, -5.27, 16.34], [12.09, -2.23, 16.38], [11.39, -3.84, 16.3], [2.07, -6.3, 16.34], [4.54, -2.8, 16.37], [0.22, -2.39, 16.43], [2.8, -7.9, 16.42], [5.61, -1.4, 16.41], [5.29, -6.08, 16.4], [4.56, -7.7, 16.4], [8.87, -2.43, 16.33], [11.35, -6.66, 16.28], [7.05, -6.24, 16.31], [4.03, -3.64, 17.81], [1.21, -2.4, 17.85], [1.54, -5.44, 17.76], [2.26, -3.83, 17.79], [11.6, -1.38, 17.82], [9.11, -4.87, 17.78], [-0.23, -5.3, 17.78], [10.84, -7.5, 17.74], [8.04, -6.27, 17.75], [8.37, -1.59, 17.78], [9.08, -7.7, 17.74], [4.8, -5.23, 17.84], [2.28, -1.0, 17.86], [6.6, -1.42, 17.84], [9.62, -4.05, 19.24], [12.42, -5.27, 19.22], [12.08, -2.24, 19.28], [11.38, -3.85, 19.24], [2.05, -6.27, 19.21], [4.55, -2.8, 19.25], [0.22, -2.37, 19.28], [2.81, -7.86, 19.29], [5.61, -1.39, 19.3], [5.29, -6.08, 19.28], [4.57, -7.68, 19.32], [8.85, -2.45, 19.22], [11.36, -6.68, 19.2], [7.05, -6.25, 19.21], [4.04, -3.63, 20.7], [1.22, -2.36, 20.71], [1.54, -5.39, 20.62], [2.26, -3.78, 20.72], [11.57, -1.41, 20.73], [9.12, -4.9, 20.68], [-0.22, -5.27, 20.64], [10.84, -7.52, 20.64], [8.04, -6.29, 20.66], [8.37, -1.61, 20.67], [9.08, -7.71, 20.68], [4.79, -5.23, 20.72], [2.29, -8.68, 20.74], [6.61, -1.4, 20.73], [13.46, -2.75, 2.61], [12.56, -0.19, 2.68], [11.66, -5.28, 2.66], [2.55, -2.81, 2.68], [1.65, -0.21, 2.65], [0.73, -5.33, 2.7], [5.33, -2.8, 2.75], [4.39, -0.18, 2.68], [3.48, -5.36, 2.58], [8.05, -2.76, 2.73], [7.14, -7.83, 2.72], [6.23, -5.32, 2.6], [10.75, -2.71, 2.69], [9.83, -0.17, 2.69], [8.94, -5.29, 2.68], [12.56, -4.03, 4.91], [11.66, -1.47, 4.93], [10.75, -6.61, 4.93], [1.64, -4.06, 4.9], [0.73, -1.47, 4.9], [-0.18, -6.61, 4.9], [4.38, -4.07, 4.89], [3.46, -1.48, 4.9], [2.56, -6.63, 4.9], [7.13, -4.06, 4.92], [6.2, -1.48, 4.92], [5.28, -6.62, 4.88], [9.86, -4.04, 4.92], [8.93, -1.47, 4.93], [8.03, -6.61, 4.89], [11.64, -5.33, 7.16], [10.75, -2.76, 7.18], [9.85, -7.91, 7.15], [0.72, -5.33, 7.14], [-0.19, -2.77, 7.17], [12.54, -7.91, 7.17], [3.46, -5.34, 7.11], [2.54, -2.77, 7.12], [1.63, -7.91, 7.12], [6.21, -5.32, 7.12], [5.28, -2.76, 7.12], [4.38, -7.9, 7.11], [8.95, -5.33, 7.15], [8.04, -2.76, 7.13], [7.12, -7.9, 7.13], [10.76, -6.63, 9.47], [9.82, -4.05, 9.44], [8.88, -1.52, 9.41], [-0.2, -6.57, 9.38], [12.54, -4.03, 9.41], [11.63, -1.48, 9.47], [2.54, -6.6, 9.32], [1.66, -4.07, 9.38], [0.73, -1.47, 9.36], [5.28, -6.62, 9.3], [4.37, -4.04, 9.33], [3.46, -1.5, 9.35], [8.0, -6.67, 9.3], [7.09, -4.06, 9.29], [6.21, -1.51, 9.34], [8.83, -5.35, 11.42], [7.96, -2.79, 11.66], [12.58, -7.89, 11.68], [11.55, -5.48, 11.7], [1.62, -7.82, 11.46], [0.72, -5.35, 11.57], [0.07, -2.71, 11.53], [4.47, -7.88, 11.4], [3.44, -5.37, 11.58], [2.61, -2.67, 11.59], [7.05, -7.78, 11.58], [6.19, -5.31, 11.45], [5.34, -2.87, 11.56], [9.85, -8.24, 11.82]], "top_of_the_easiest_route_A": [[9.63, -4.1, 22.18], [-1.19, -5.26, 22.12], [12.06, -2.25, 22.22], [11.38, -3.87, 22.22], [2.11, -6.22, 22.03], [4.59, -2.75, 22.1], [0.18, -2.31, 22.12], [2.8, -7.81, 22.19], [5.65, -1.38, 22.23], [5.24, -6.07, 22.21], [4.56, -7.69, 22.33], [8.88, -2.52, 22.06], [11.42, -6.69, 22.07], [7.01, -6.26, 22.09], [4.11, -3.5, 23.59], [1.15, -2.23, 23.54], [1.59, -5.35, 23.43], [2.31, -3.69, 23.6], [11.53, -1.48, 23.74], [9.19, -5.05, 23.57], [-0.11, -5.2, 23.43], [10.86, -7.47, 23.51], [8.02, -6.38, 23.5], [8.47, -1.66, 23.51], [9.13, -7.75, 23.43], [4.64, -5.18, 23.58], [2.15, -8.51, 23.64], [6.74, -1.38, 23.62], [0.75, -1.39, 0.42], [13.55, -6.65, 0.54], [12.49, -4.07, 0.39], [3.42, -1.67, 0.67], [2.6, -6.6, 0.42], [1.51, -4.14, 0.4], [6.21, -1.46, 0.73], [5.22, -6.84, 0.3], [4.5, -4.03, 0.4], [8.9, -1.39, 0.49], [7.96, -6.63, 0.38], [7.21, -4.07, 0.36], [11.67, -1.36, 0.4], [10.69, -6.55, 0.6], [9.84, -3.82, 0.47], [9.57, -4.23, 13.53], [-0.64, -4.38, 13.56], [12.35, -1.61, 13.47], [11.3, -4.05, 13.36], [2.14, -6.33, 13.33], [4.44, -2.71, 13.48], [0.02, -2.73, 13.78], [2.87, -8.02, 13.52], [5.65, -1.43, 13.52], [5.33, -6.06, 13.45], [4.61, -7.72, 13.5], [8.97, -2.56, 13.46], [11.34, -7.05, 13.17], [7.08, -6.25, 13.42], [4.06, -3.66, 14.87], [1.26, -2.5, 14.99], [1.62, -5.52, 14.83], [2.31, -3.89, 14.83], [11.66, -1.3, 15.0], [9.12, -4.96, 15.01], [-0.12, -5.27, 14.96], [10.85, -7.49, 14.83], [8.03, -6.32, 14.85], [8.42, -1.64, 14.84], [9.1, -7.73, 14.72], [4.82, -5.24, 14.92], [2.27, -1.06, 14.98], [6.66, -1.48, 14.94], [9.65, -4.05, 16.38], [12.46, -5.27, 16.32], [12.14, -2.24, 16.38], [11.42, -3.84, 16.3], [2.08, -6.33, 16.32], [4.56, -2.83, 16.34], [0.26, -2.41, 16.43], [2.82, -7.92, 16.4], [5.63, -1.44, 16.38], [5.3, -6.11, 16.36], [4.58, -7.73, 16.34], [8.9, -2.45, 16.33], [11.36, -6.65, 16.29], [7.06, -6.3, 16.34], [4.05, -3.66, 17.79], [1.25, -2.42, 17.85], [1.56, -5.46, 17.75], [2.28, -3.85, 17.79], [11.63, -1.39, 17.82], [9.12, -4.88, 17.81], [-0.21, -5.31, 17.78], [10.86, -7.51, 17.75], [8.06, -6.29, 17.77], [8.38, -1.6, 17.77], [9.1, -7.71, 17.74], [4.81, -5.26, 17.8], [2.31, -1.01, 17.85], [6.62, -1.44, 17.82], [9.63, -4.05, 19.26], [12.44, -5.28, 19.22], [12.1, -2.24, 19.28], [11.39, -3.85, 19.24], [2.06, -6.28, 19.21], [4.56, -2.82, 19.24], [0.23, -2.37, 19.27], [2.82, -7.87, 19.28], [5.62, -1.41, 19.28], [5.3, -6.09, 19.27], [4.58, -7.7, 19.3], [8.86, -2.46, 19.22], [11.38, -6.69, 19.2], [7.06, -6.26, 19.22], [4.05, -3.63, 20.69], [1.23, -2.37, 20.71], [1.55, -5.4, 20.62], [2.27, -3.79, 20.71], [11.58, -1.41, 20.73], [9.13, -4.91, 20.69], [-0.21, -5.27, 20.64], [10.85, -7.53, 20.65], [8.04, -6.29, 20.66], [8.37, -1.61, 20.67], [9.09, -7.72, 20.68], [4.79, -5.24, 20.71], [2.3, -8.68, 20.74], [6.61, -1.41, 20.72], [13.46, -2.74, 2.6], [12.56, -0.18, 2.68], [11.66, -5.27, 2.66], [2.55, -2.81, 2.69], [1.65, -0.2, 2.65], [0.73, -5.32, 2.71], [5.32, -2.79, 2.75], [4.39, -0.17, 2.69], [3.48, -5.36, 2.58], [8.04, -2.75, 2.73], [7.13, -7.82, 2.73], [6.22, -5.32, 2.61], [10.74, -2.71, 2.68], [9.82, -0.16, 2.69], [8.93, -5.28, 2.68], [12.55, -4.02, 4.92], [11.65, -1.45, 4.92], [10.74, -6.6, 4.92], [1.64, -4.05, 4.91], [0.72, -1.46, 4.9], [-0.19, -6.6, 4.89], [4.37, -4.05, 4.9], [3.46, -1.46, 4.92], [2.55, -6.62, 4.9], [7.1, -4.06, 4.93], [6.19, -1.47, 4.93], [5.26, -6.61, 4.9], [9.84, -4.03, 4.92], [8.91, -1.46, 4.93], [8.01, -6.6, 4.91], [11.62, -5.32, 7.16], [10.71, -2.74, 7.18], [9.82, -7.9, 7.16], [0.71, -5.32, 7.13], [-0.2, -2.75, 7.16], [12.53, -7.89, 7.16], [3.46, -5.33, 7.12], [2.52, -2.75, 7.11], [1.63, -7.89, 7.12], [6.17, -5.33, 7.14], [5.26, -2.74, 7.1], [4.38, -7.87, 7.14], [8.92, -5.33, 7.13], [8.01, -2.75, 7.17], [7.08, -7.88, 7.17], [10.64, -6.64, 9.42], [9.82, -4.05, 9.42], [8.86, -1.5, 9.48], [-0.23, -6.56, 9.36], [12.51, -4.03, 9.41], [11.6, -1.46, 9.43], [2.56, -6.58, 9.36], [1.64, -4.05, 9.36], [0.72, -1.45, 9.34], [4.33, -4.02, 9.27], [3.43, -1.5, 9.33], [7.95, -6.66, 9.29], [7.08, -4.04, 9.24], [6.13, -1.48, 9.4], [9.98, -7.89, 11.81], [8.61, -5.4, 11.55], [7.95, -2.95, 11.64], [12.61, -7.88, 11.55], [11.44, -5.48, 11.74], [10.75, -2.72, 11.68], [1.6, -7.83, 11.48], [0.7, -5.35, 11.56], [0.04, -2.72, 11.49], [4.53, -7.78, 11.2], [3.31, -5.28, 11.59], [2.69, -2.64, 11.61], [5.85, -5.49, 11.04], [5.34, -2.9, 11.52], [7.24, -7.96, 11.72]]}, "notes_on_the_results": {"doubts": ["For Ag as an interstitial, or on a site beside an interstitial Mo atom, at the interface: it probably lies lower just beyond the searched zone, so it may not stay at the interface."]}, "run_times": ["search for forms and paths on the learned potential PET-MAD, 27 runs (127 to 203 atoms): 3 to 4,247 s each on 8 vCPUs (AMD EPYC, Intel Xeon).", "search for forms and paths on the learned potential PET-MAD, 2 runs (201 to 203 atoms): 6,002 to 6,465 s each on 16 vCPUs (AMD EPYC).", "force constants on the learned potential PET-MAD, from which DFT's optimiser starts, 22 runs (201 to 203 atoms): 49 to 702 s each on 8 vCPUs (AMD EPYC, Intel Xeon).", "r²SCAN relaxations of forms, paths and saddles in the DFT code, 29 runs (201 to 203 atoms): 21 to 348 s each on one H100.", "r²SCAN single point, with a search for lower electronic states, in the DFT code, 23 runs (127 to 203 atoms): 34 to 79 s each on one H100.", "PBEsol stresses of the perfect crystal, for its lattice, in the DFT code (1 atoms): 5 s on 16 vCPUs (AMD EPYC).", "PBEsol single point, with a search for lower electronic states, in the DFT code, 11 runs (127 to 203 atoms): 25 to 37 s each on one H100.", "RPBE stresses of the perfect crystal, for its lattice, in the DFT code (1 atoms): 4 s on 16 vCPUs (AMD EPYC).", "RPBE single point, with a search for lower electronic states, in the DFT code, 11 runs (127 to 203 atoms): 19 to 31 s each on one H100.", "r²SCAN single point, with a search for lower electronic states, in the DFT code (202 atoms): 45 s on one H200.", "PBEsol single point, with a search for lower electronic states, in the DFT code (202 atoms): 24 s on one H200.", "RPBE single point, with a search for lower electronic states, in the DFT code (202 atoms): 27 s on one H200.", "r²SCAN relaxations of forms, paths and saddles in the DFT code, 5 runs (127 to 128 atoms): 479 to 2,177 s each on 8 vCPUs (AMD EPYC 9755).", "r²SCAN single point, with a search for lower electronic states, in the DFT code (128 atoms): 387 s on 16 vCPUs (AMD EPYC).", "PBEsol single point, with a search for lower electronic states, in the DFT code (128 atoms): 217 s on 16 vCPUs (AMD EPYC).", "RPBE single point, with a search for lower electronic states, in the DFT code (128 atoms): 160 s on 16 vCPUs (AMD EPYC)."]}